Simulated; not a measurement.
{"formula": "Ag3SeF2", "space_group": "Immm", "property": "surface energy and work function", "of": {"face": "(0 1 1)", "termination": "half a plane of Ag, with F at 0.87 Å beneath it as cut"}, "method": {"name": "r²SCAN on a slab", "program": "dft", "known_error": "In our r²SCAN tests, work functions were 0.2 eV too low on average and up to 0.7 (37 faces of 16 crystals), and five elements' mean surface energies within 21% of measurement; compounds' are untested."}, "notes": ["The surface stress is rough: in our test on one face of a metal, it went from 0.8 to 1.9 N/m with the mesh and the thickness.", "The cut leaves half of one plane on each side, and a face that ends in a whole plane can have very different values.", "The cut breaks 18.8 Ag–F (2.62 to 2.68 Å) and 4.7 Ag–Se (2.62 Å) bonds per nm², for the two new faces together.", "The slab is bare and stoichiometric. A learned potential (PET-OMat) chose its cut and starting positions, from which r²SCAN relaxed it, with its middle held. A reconstruction may have been missed, and no other thickness was tried."], "caution": "Some of these results are doubtful; see the notes after them.", "structure": {"cell": {"a": 3.452, "b": 5.237, "c": 11.125}, "sites": [["Ag", "2a", 0, 0, 0], ["Ag", "4i", 0, 0, 0.3228], ["Se", "2d", 0.5, 0, 0.5], ["F", "4j", 0.5, 0, 0.1841]], "relaxed_in": "r²SCAN", "starting_structure": "a calculated one from the Alexandria database", "slab": {"atoms": 36, "thickness_A": 14.2, "surface_cell": {"a": 6.39, "b": 6.9, "gamma": 105.7}}}, "values": {"surface_energy_J_per_m2": 0.42, "work_function_eV": 5.47, "tensile_surface_stress_averaged_over_directions_N_per_m": 0.0, "outer_atoms_move_out_from_slab_middle_A": {"Ag": -0.79}}, "ground_state": {"method": "r²SCAN", "program": "dft", "energy_above_hull_meV_per_atom": 0, "magnetic_order": "none"}, "notes_on_the_results": {"notes": ["Relaxing moves Ag atoms by up to 1.0 Å, so the values are of a face that has rearranged, and may no longer end as it was cut.", "Another cut of this face gives 0.45 J/m², as the mean of its two sides."]}, "run_times": {"this_property": ["The learned potential PET-OMat, first guess at the structure, which DFT may not use (6 atoms): 9 s on 4 vCPUs (AMD EPYC).", "The learned potential PET-OMat, screening and relaxations of candidate slabs, 3 runs (at most 112 atoms): from 2.4 min (1 face) to 14 min (14 faces) on 16 vCPUs (AMD EPYC), summing to 19 min.", "r²SCAN relaxation in a fixed cell, 4 runs (cell with vacuum): from 30 s (18 atoms, 66 k-points, 6 steps) to 64 s (36 atoms, 36 k-points, 6 steps) on 16 vCPUs (AMD EPYC), summing to 3.2 min.", "r²SCAN single point, 8 runs: from 18 s (6 atoms, 2,016 k-points) to 2.1 min (36 atoms, 72 k-points, cell with vacuum) on 16 vCPUs, summing to 7.3 min.", "Together these used 7.9 vCPU-hours.", "These runs were for 4 cuts of its faces together."]}}